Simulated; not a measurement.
{"formula": "Rb2InVBr6", "space_group": "I4/m", "property": "magnetic ground state among collinear orders", "method": {"name": "r²SCAN+U+rVV10 (U = 1 eV on V)", "program": "dft", "known_error": "On oxides and halides with a U in our tests, it told rightly whether a magnet has a net moment or is an antiferromagnet in 158 of 184, missed measured ordered moments by 0.3 μB on average, and gave an order to 10 of 11 that really have none. Its competing phases and elements may have used any of our builds. Put on one zero, their energies agreed within 0.13 meV per atom in nine of ten, but about one magnetic run in fifty ended in another state."}, "notes": ["The moments are spins alone, and a site's is that within a sphere whose radius is about 0.4 of its atom's shortest bond.", "A label such as Br2 counts that element's sites, in the structure's order."], "caution": "Some of these results are doubtful; see the notes after them.", "structure": {"cell": {"a": 7.507, "c": 11.234}, "sites": [["Rb", "4d", 0, 0.5, 0.25], ["In", "2a", 0, 0, 0], ["V", "2b", 0, 0, 0.5], ["Br", "4e", 0, 0, 0.2602], ["Br", "8h", 0.197, 0.3248, 0]], "relaxed_in": "r²SCAN+U+rVV10 (U = 1 eV on V)", "starting_structure": "a calculated one from the Alexandria database"}, "values": {"magnetic_order": "antiferromagnetic", "kind_of_order_is_decided_in_this_method": true, "net_moment_μB_per_formula_unit": 0.0, "site_moments_μB": {"In": [0.28, -0.28], "V": [2.52, -2.52], "Br2": [0.06, -0.06]}, "list_of_orders": [{"order": "the ground state's order (spins opposed in none of the V–V pairs at 7.51 Å, none at 7.56 Å and all at 7.70 Å)", "energy_meV_per_magnetic_atom": -51}, {"order": "spins opposed in all of the V–V pairs at 7.51 Å, all at 7.56 Å and all at 7.70 Å", "energy_meV_per_magnetic_atom": -48}, {"order": "spins opposed in all of the V–V pairs at 7.51 Å, all at 7.56 Å and none at 7.70 Å", "energy_meV_per_magnetic_atom": -32}, {"order": "parallel spins", "energy_meV_per_magnetic_atom": 0}]}, "ground_state": {"method": "r²SCAN+U+rVV10", "program": "dft", "energy_above_hull_meV_per_atom": 97}, "notes_on_the_results": {"notes": ["By their coarse meshes of k-points, the list's energies can be several meV off.", "The crystal's relaxation began in space group R-3 with 10 atoms in the primitive cell, and didn't keep that symmetry, though it ended within 0.03 Å of some that it had lacked.", "Spins are parallel out to 7.51 Å, and opposed in all of the V–V pairs at 7.73 Å and in none at 10.62 Å. The spins form alternating (001) layers, 5.6 Å apart. With its spins parallel, the net moment is 2.12 μB per formula unit, which counts the spin outside the spheres too.", "This is the lowest state found from 14 collinear starts. The list's distances and energies, per V, are from rougher runs with fewer k-points, on one structure close to the final one. With the two compared states relaxed and with the full k-points, this state lies 47 meV per V below parallel spins. The list leaves out further states, from +3.7 up.", "The electrons with a U may settle in several states, and this is the lowest that a search found in this cell. A run that starts from free atoms' orbitals, with high parallel spins, ends instead in another metallic state. That lies 29 meV per atom above the lowest state that a search of the orbitals finds, with both on a starting guess that a learned potential had relaxed and DFT hadn't.", "The crystal comes out as a metal with its U, which suits insulators: a U favours moments, and an order of charges or orbitals that would open a gap can be missed."]}}